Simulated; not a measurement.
{"formula": "MgIn2Sn2", "space_group": "P4/mbm", "property": "Mössbauer parameters", "of": {"nucleus": "119Sn"}, "method": {"name": "r²SCAN", "program": "dft", "known_error": "In our tests its isomer shifts missed 27 measured ones by 0.12 mm/s on average, and its splittings were typically a quarter off, and too large for tin(II)."}, "notes": ["The parameters are for atoms at rest. Velocities are for the γ ray of 23.87 keV. The splitting has the sign of eQVzz, for the excited level's tabulated quadrupole moment Q of −132 mb (Stone, IAEA, INDC(NDS)-0833, 2021).", "The isomer shift is against CaSnO₃ or SnO₂, from the density at the nucleus by a straight line that is fitted to the measured shifts of 27 sites. How well it ranks similar crystals hasn't been tested.", "Spin–orbit coupling is left out, which can move the gradients at and beside In and Sn. In our tests it moved some heavy elements' by next to nothing, and Bi's in Bi₂Se₃ by over half.", "The remaining notes are on the crystal's structure and ground state.", "r²SCAN puts grey tin, the reference for Sn, about 0.1 eV per atom too far below white tin, the metal (against the real difference in Mehl et al., arXiv:2010.07168). So a metal's formation energy can be about 0.1 eV too high for each Sn atom, as our fit to measured intermetallics also finds, with a wide scatter. That changes its energy above the hull only where elemental Sn is a competing phase."], "values": {"sites": {"Sn": {"isomer_shift_mm_per_s": 2.46, "quadrupole_splitting_mm_per_s": 0.78, "Vzz_1e21_V_per_m2": -9.27, "asymmetry": 0.26, "Vzz_axis": "at right angles to c"}}}, "structure": {"cell": {"a": 7.73, "c": 4.529}, "sites": [["Mg", "2a", 0, 0, 0], ["In", "4h", 0.1707, 0.6707, 0.5], ["Sn", "4g", 0.3636, 0.8636, 0]], "relaxed_in": "r²SCAN", "starting_structure": "a calculated one from the Alexandria database"}, "ground_state": {"method": "r²SCAN", "program": "dft", "energy_above_hull_meV_per_atom": 152, "magnetic_order": "none"}, "notes_on_the_results": {"notes": ["By Löwdin's projections, Sn's valence shell holds 1.53 s and 2.80 p electrons, of which the p orbital along the axis of Vzz holds 1.10 electrons, and the two across it 0.85 each on average. These counts move charge from anions to cations, so they compare only between sites with like neighbours, and to about 0.03 electron. In our tests such counts followed large changes of a gradient, but not always those of about 10%. In a few test crystals an s electron was worth about +3.6 mm/s of shift, and a p electron −0.4.", "The remaining notes are on the crystal's structure and ground state.", "Another structure of this formula, one from Alexandria in space group C2/m, lies 54 meV per atom below the crystal."]}, "run_times": {"this_property": ["r²SCAN single point with electric field gradients, 2 runs (10 atoms): 17 s (686 k-points) and 33 s (1,458 k-points) on 16 vCPUs (Intel Xeon).", "r²SCAN single point (10 atoms, 350 k-points): 31 s on 4 vCPUs (Intel Xeon).", "Together these used 15 vCPU-minutes."]}}